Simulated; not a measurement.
{"formula": "Cd(C2H6OS)2(SCN)2", "space_group": "P-1", "property": "Seebeck coefficient against doping and temperature", "of": {"carriers": "electrons"}, "method": {"name": "Boltzmann equation at a constant relaxation time, on r²SCAN's bands with spin–orbit coupling and without rVV10", "program": "The DFT code and BoltzTraP2 26.3.1", "known_error": "In our only tests with gaps over 1 eV in r²SCAN, on three oxides and TiCoSb, whose gaps reach 2.2 eV, it fell short of all 14 measured coefficients, typically by a third."}, "notes": ["BoltzTraP2 interpolated the bands from 336 k-points that symmetry leaves distinct, and misses further points near the edges by about 1 meV.", "Each mass is that of one parabolic band with as many electrons and the same conductivity or Seebeck coefficient.", "The values without an axis are for grains of all orientations side by side. In so low a symmetry the axes are the conductivity's principal ones, which are found anew at each doping and temperature.", "While one sign of carrier conducts, the coefficient depends on how the relaxation time changes with energy, and not on its length. The second set of values has scattering in proportion to the density of states, which in doped crystals missed measurements by more, nearly always falling short, and sometimes had the wrong sign.", "The highest power factor is sought among the dopings of 10¹⁷ to 10²¹ per cm³ that give the coefficient the carriers' own sign, and leave the Fermi level within 0.5 eV of the gap.", "Doping only moves the Fermi level in the static crystal's bands, which is crude at 10²¹ per cm³. Phonon drag and polarons are left out, and whether the crystal can be so doped or so heated isn't calculated.", "The remaining notes are on the crystal's structure and ground state.", "The gap in r²SCAN+rVV10 is typically 20 to 30% too narrow, by our tests."], "values": {"net_doping_per_cm3": [1e+18, 1e+19, 1e+20, 1e+21], "seebeck_coefficient_microvolt_per_K": {"300 K": [-691, -493, -296, -108], "600 K": [-746, -547, -349, -149], "900 K": [-772, -573, -375, -174]}, "seebeck_coefficient_with_scattering_by_density_of_states_microvolt_per_K": {"300 K": [-667, -470, -278, -129], "600 K": [-762, -563, -366, -174], "900 K": [-787, -589, -390, -188]}, "seebeck_coefficient_by_axis_microvolt_per_K": {"best conducting": {"300 K": [-694, -495, -299, -113], "600 K": [-751, -553, -354, -154], "900 K": [-775, -577, -378, -176]}, "second": {"300 K": [-686, -489, -303, -101], "600 K": [-738, -540, -341, -133], "900 K": [-764, -566, -367, -167]}, "third": {"300 K": [-682, -482, -272, -76], "600 K": [-719, -521, -322, -125], "900 K": [-755, -556, -358, -163]}}, "conductivity_over_relaxation_time_1e18_per_ohm_m_s": {"300 K": [0.0081, 0.081, 0.8, 7.2], "600 K": [0.0072, 0.072, 0.71, 6.7], "900 K": [0.0067, 0.066, 0.66, 6.3]}, "conductivity_over_relaxation_time_by_axis_1e18_per_ohm_m_s": {"best conducting": {"300 K": [0.018, 0.18, 1.7, 16], "600 K": [0.016, 0.16, 1.6, 16], "900 K": [0.015, 0.15, 1.5, 15]}, "second": {"300 K": [0.0034, 0.034, 0.33, 3.2], "600 K": [0.003, 0.03, 0.29, 2.7], "900 K": [0.0027, 0.027, 0.26, 2.4]}, "third": {"300 K": [0.0033, 0.033, 0.32, 2.3], "600 K": [0.0024, 0.023, 0.23, 1.9], "900 K": [0.002, 0.02, 0.19, 1.7]}}, "fermi_level_above_the_conduction_band_bottom_eV": {"300 K": [-0.15, -0.09, -0.03, 0.06], "600 K": [-0.35, -0.23, -0.1, 0.04], "900 K": [-0.55, -0.37, -0.19, 0.02]}, "conductivity_mass_in_electron_masses": {"300 K": [3.5, 3.5, 3.5, 3.9], "600 K": [3.9, 3.9, 4.0, 4.2], "900 K": [4.2, 4.2, 4.3, 4.4]}, "seebeck_mass_in_electron_masses": {"300 K": [4.6, 4.6, 4.6, 3.9], "600 K": [3.5, 3.5, 3.5, 3.0], "900 K": [2.9, 2.9, 2.8, 2.5]}, "highest_power_factor_over_relaxation_time_1e10_W_per_m_K2_s": {"300 K": 10, "600 K": 16, "900 K": 19}, "doping_at_that_power_factor_per_cm3": {"300 K": 4e+20, "600 K": 7e+20, "900 K": 9e+20}, "seebeck_coefficient_at_that_power_factor_microvolt_per_K": {"300 K": -172, "600 K": -182, "900 K": -187}, "gap_of_these_bands_eV": 4.37}, "structure": {"cell": {"a": 5.837, "b": 7.786, "c": 8.081, "alpha": 112.37, "beta": 103.79, "gamma": 95.83}, "sites": [["N", "2i", 0.2532, 0.8104, 0.897], ["H", "2i", 0.0358, 0.7978, 0.5293], ["H", "2i", 0.1573, 0.435, 0.5891], ["H", "2i", 0.1198, 0.6043, 0.3608], ["H", "2i", 0.3203, 0.0752, 0.5406], ["H", "2i", 0.5257, 0.3003, 0.6869], ["H", "2i", 0.51, 0.1205, 0.772], ["Cd", "1a", 0, 0, 0], ["C", "2i", 0.0281, 0.332, 0.6006], ["C", "2i", 0.4078, 0.1806, 0.6843], ["C", "2i", 0.4116, 0.7742, 0.8327], ["O", "2i", -0.0069, 0.8984, 0.2345], ["S", "2i", 0.181, 0.2736, 0.7857], ["S", "2i", 0.3739, 0.284, 0.2615]], "relaxed_in": "r²SCAN+rVV10", "starting_structure": "a measured one from the Crystallography Open Database"}, "ground_state": {"method": "r²SCAN+rVV10", "program": "dft", "energy_above_hull_meV_per_atom": 238, "magnetic_order": "none"}, "notes_on_the_results": {"notes": ["The bands have a gap of 4.37 eV, against a gap of 4.37 eV without spin–orbit coupling.", "Within 0.3 eV of their bottom, the conduction bands have minima at the zone-boundary point k = (0, 0, 0.5) (one valley) and at the zone-boundary point k = (0, 0.5, −0.5) (one valley, 0.28 eV higher). Here k is in the reciprocal axes of the conventional cell. Valleys with a barrier of under 15 meV between them count as one.", "The remaining notes are on the crystal's structure and ground state.", "Its volume ends 6% smaller than in the measured structure from which it began. The calculation leaves out thermal and zero-point expansion."]}, "run_times": {"this_property": ["r²SCAN single point, 2 runs (27 atoms): 5 s (36 k-points) and 13 s (140 k-points) on 16 vCPUs (AMD EPYC).", "r²SCAN single point with band energies, 3 runs (27 atoms, 36 k-points): from 7 s (bands at 24 k-points) to 13 s (bands at 144 k-points) on 16 vCPUs (AMD EPYC), summing to 27 s.", "r²SCAN+SOC single point with band energies, 2 runs (27 atoms, 36 k-points): 31 s (bands at 71 k-points) and 74 s (bands at 297 k-points) on 16 vCPUs (AMD EPYC).", "BoltzTraP2, band interpolation and Boltzmann transport (27 atoms, 11 bands, 336 irreducible k-points): 5 s on 4 vCPUs (Intel Xeon).", "BoltzTraP2, band interpolation and search for valleys (27 atoms, 11 bands, 336 irreducible k-points): 2 s on 4 vCPUs (Intel Xeon).", "Together these used 40 vCPU-minutes."]}}